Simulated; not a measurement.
{"formula": "Tl2HgPaI6", "space_group": "R3", "property": "relaxed structure and formation energy", "method": {"name": "r²SCAN+rVV10", "program": "dft", "known_error": "On compounds of Pa to Cm in our tests, with or without rVV10, it missed over 50 measured formation enthalpies by 0.07 to 0.08 eV per atom and 147 volumes by 2.2% on average. Its competing phases and elements may have used any of our builds. Put on one zero, their energies agreed within 0.13 meV per atom in nine of ten, but about one magnetic run in fifty ended in another state."}, "notes": ["The values with spin–orbit coupling rest on a further run, with no atom moved and the spins started along c. All the others leave it out. With Pa to Cm we haven't tested the coupling's effect on the formation energy against measurement, and it can differ much between functionals and between programs.", "The hull is built from a list of measured and predicted phases of these elements, in the same method. Most of those were relaxed by a learned potential and then loosely by DFT, which in a few left the potential's cell as it was.", "In our tests the cohesive energies of Th to Cm missed by up to 1 eV per atom.", "Without spin–orbit coupling, which lowers free atoms of Tl, Pb, Bi and Po, the cohesive energy is too high.", "A label such as Tl1 counts that element's sites, in the structure's order.", "Our list of phases has no other structure of this formula, so none was compared.", "Few compounds of Pa have been made, so a missing competing phase is likelier than usual.", "A partly filled 5f shell has several states in r²SCAN, and a calculation can end in one that is up to 0.1 eV per atom above the lowest, with another gap and another ranking of the magnetic orders.", "The moments on protactinium are the spins alone, without the orbital moment, which opposes the spin and is usually as large or larger. The real moments on protactinium, and their order, may be quite different, or they may vanish.", "Protactinium has no stable isotope, so this crystal is radioactive.", "With spin–orbit coupling a gap in r²SCAN+rVV10 is usually too narrow, so it needn't be nearer the real one than the gap without.", "r²SCAN+rVV10 can choose the wrong magnetic order, or give one to a crystal that really has none."], "caution": "Some of these results are doubtful; see the notes after them.", "values": {"formation_energy_eV_per_atom": -0.797, "energy_above_hull_meV_per_atom": 97, "cohesive_energy_eV_per_atom": 2.9, "band_gap_eV": 1.12, "gap_is_direct": true, "least_direct_gap_eV": 1.12, "density_g_per_cm3": 5.62, "volume_Å3_per_atom": 47.29, "magnetic_order": "ferromagnetic", "kind_of_order_is_decided_in_this_method": false, "net_moment_μB_per_formula_unit": 1.0, "formation_energy_with_spin_orbit_eV_per_atom": -0.748, "band_gap_with_spin_orbit_eV": 0.9, "dimensions_of_bonding": 3, "is_polar": true, "nearest_neighbours_Å": {"Pa–I": 3.02, "Tl–I": 3.42, "Tl–Hg": 3.46}, "neighbours": {"Tl1": "6 I (3 at 3.44 and 3 at 3.50 Å) and 1 Hg at 3.46 Å [TlI₆ octahedron, angles 78 to 109°]", "Tl2": "6 I (3 at 3.42 and 3 at 3.47 Å) [TlI₆ octahedron, angles 77 to 109°]", "Hg": "1 Tl at 3.46 Å", "Pa": "6 I (3 at 3.02 and 3 at 3.05 Å) [PaI₆ octahedron]", "I1": "1 Pa at 3.05 Å and 2 Tl at 3.47 and 3.50 Å", "I2": "1 Pa at 3.02 Å and 2 Tl at 3.42 and 3.44 Å"}, "lowest_mixture_of_other_formulas": [{"formula": "Tl2PaI6", "space_group": "P2_1/c", "share_of_atoms": 0.9, "formation_energy_eV_per_atom": -0.993, "structure_is_from": "Alexandria"}, {"formula": "Hg", "share_of_atoms": 0.1}], "energy_above_that_mixture_meV_per_atom": 97}, "structure": {"cell": {"a": 8.192, "c": 24.413}, "sites": [["Tl", "3a", 0, 0, 0], ["Tl", "3a", 0, 0, 0.4734], ["Hg", "3a", 0, 0, 0.1415], ["Pa", "3a", 0, 0, 0.6429], ["I", "9b", 0.0093, 0.6263, 0.2385], ["I", "9b", 0.0655, 0.3449, 0.3823]], "relaxed_in": "r²SCAN+rVV10", "before_relaxation": {"source": "a calculated one from the Alexandria database", "space_group": "R3", "cell": {"a": 8.661, "c": 24.089}, "sites": [["Tl", "3a", 0, 0, 0], ["Tl", "3a", 0, 0, 0.476], ["Hg", "3a", 0, 0, 0.1599], ["Pa", "3a", 0, 0, 0.6566], ["I", "9b", 0.0324, 0.6315, 0.2488], ["I", "9b", 0.0559, 0.3698, 0.3955]]}}, "notes_on_the_results": {"notes": ["DFT reaches this structure both by itself and after a learned potential has taken the relaxation's first steps. No distortion of lower symmetry was looked for, except any that an order of spins or orbitals brings, so the crystal may be unstable against one.", "The crystal's relaxation moved far from the starting structure.", "Through its 6 I, Tl1 shares edges with 3 Pa, and corners with 6 Tl (Tl–I–Tl 117 to 147°). Through its 6 I, Tl2 shares a face with 1 Pa, and corners with 6 Tl (Tl–I–Tl 117 to 147°) and 3 Pa. Through its 6 I, Pa shares a face with 1 Tl, edges with 3 Tl, and corners with 3 Tl. That count leaves out Hg.", "The formation energy is relative to hcp Tl, solid Hg, tetragonal Pa and solid I₂.", "The magnetic order is undecided, since the lowest states are too close to rank with confidence. The spins lie 8.2 Å or more apart and hardly couple, so they would be paramagnetic at all but the lowest temperatures.", "The band gap is direct, at a point near k = (0.06, 0.49, 0.63). Both edges of the gap belong to the majority spin. The valence bands are as high at the zone-boundary point k = (0, 0, 1.5), to within 0.01 eV. r²SCAN puts the filled 5f levels of protactinium too high and the empty ones too low, so the real gap may be much wider than r²SCAN's, as it was by 1.5 to 2 eV in our tests of three dioxides. Here k is in the reciprocal axes of the conventional cell."]}, "run_times": {"relaxation_and_ground_state": ["The learned potential PET-MAD, first guess at the structure, which DFT may not use (10 atoms): 14 s on 4 vCPUs (AMD EPYC).", "r²SCAN+rVV10 single point, 5 runs (10 atoms): from 8 s (16 k-points, light settings) to 51 s (25 k-points, spin-polarised) on 4 vCPUs (Intel Xeon), summing to 2.5 min.", "r²SCAN+rVV10 single point, 3 runs (20 atoms, spin-polarised, light settings): from 12 s to 16 s (both of those: 16 k-points) on 16 vCPUs, summing to 43 s.", "r²SCAN+rVV10 relaxation, 5 runs (spin-polarised): from 13 s (10 atoms, 128 k-points, 2 steps) to 3.5 min (20 atoms, 64 k-points, 2 steps) on 16 vCPUs, summing to 5.2 min.", "r²SCAN+rVV10 single point with band energies, 4 runs (10 atoms, spin-polarised): from 23 s (16 k-points, bands at 15 k-points) to 54 s (128 k-points, bands at 35 k-points) on 16 vCPUs (Intel Xeon), summing to 2.9 min.", "r²SCAN+rVV10+SOC single point with band energies, 2 runs (10 atoms, 16 k-points): 38 s (with a search for the band edges over many further k-points) and 54 s (bands at 15 k-points) on 16 vCPUs (Intel Xeon).", "Together these used 2.9 vCPU-hours."]}}